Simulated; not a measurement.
{"formula": "AuSn", "space_group": "P6_3/mmc", "property": "surface energy and work function", "of": {"face": "(1 0 -1 0)", "termination": "Sn, with 2 Au at 1.26 Å beneath it as cut"}, "method": {"name": "r²SCAN on a slab", "program": "dft", "known_error": "In our r²SCAN tests, work functions were 0.2 eV too low on average and up to 0.7 (37 faces of 16 crystals), and five elements' mean surface energies within 21% of measurement; compounds' are untested."}, "notes": ["The surface stress is rough: in our test on one face of a metal, it went from 0.8 to 1.9 N/m with the mesh and the thickness.", "The cut breaks 16.4 Au–Sn (2.88 Å) bonds per nm², for the two new faces together.", "The slab is bare and stoichiometric. A learned potential (PET-OMat) chose its cut and starting positions, from which r²SCAN relaxed it. A reconstruction may have been missed, and no other thickness was tried.", "The values leave out spin–orbit coupling."], "values": {"surface_energy_J_per_m2": 0.63, "work_function_eV": 4.32, "tensile_surface_stress_averaged_over_directions_N_per_m": -0.3, "outer_atoms_move_out_from_slab_middle_A": {"Sn": -0.21}}, "structure": {"cell": {"a": 4.355, "c": 5.602}, "sites": [["Au", "2a", 0, 0, 0], ["Sn", "2c", "1/3", "2/3", 0.25]], "relaxed_in": "r²SCAN", "starting_structure": "a measured one from the Crystallography Open Database", "slab": {"atoms": 16, "thickness_A": 15.1, "surface_cell": {"a": 4.36, "b": 5.6, "gamma": 90.0}}}, "ground_state": {"method": "r²SCAN", "program": "dft", "energy_above_hull_meV_per_atom": 0, "magnetic_order": "none"}, "run_times": {"this_property": ["The learned potential PET-OMat, first guess at the structure, which DFT may not use (4 atoms): 8 s on 4 vCPUs (Intel Xeon).", "The learned potential PET-OMat, screening and relaxations of candidate slabs, 3 runs (at most 112 atoms): from 33 s (1 face) to 2.3 min (13 faces) on 16 vCPUs, summing to 3.5 min.", "r²SCAN relaxation in a fixed cell, 5 runs (cell with vacuum): from 25 s (12 atoms, 81 k-points, 5 steps) to 30 min (40 atoms, 30 k-points, 8 steps) on 16 vCPUs, summing to 39 min.", "r²SCAN single point, 6 runs: from 15 s (8 atoms, 1,248 k-points) to 2.5 min (40 atoms, 56 k-points, cell with vacuum) on 16 vCPUs (AMD EPYC), summing to 5.9 min.", "r²SCAN single point, 4 runs: from 12 s (4 atoms, 2,028 k-points) to 63 s (4 atoms, 2,184 k-points) on 4 vCPUs (AMD EPYC), summing to 2.7 min.", "Together these used 13 vCPU-hours.", "These runs were for 5 cuts of its faces together."]}}